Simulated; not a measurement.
{"formula": "Rb2NaBO3", "space_group": "C2", "property": "refractive index and optical absorption", "method": {"name": "r²SCAN by independent particles, moved to HSE06's gap, without excitons, local fields, phonons or spin–orbit coupling", "program": "dft", "known_error": "In our tests on 54 crystals with direct gaps over 1.2 eV, it missed the refractive index measured below the gap by 3% on average, while Abbe numbers were about a quarter too high, and absorption near the edge was often only half the measured."}, "notes": ["The remaining notes are on the crystal's structure and ground state.", "The gap in r²SCAN is typically 20 to 30% too narrow, by our tests."], "caution": "The crystal's structure or ground state is in some doubt; see the notes after the results.", "structure": {"cell": {"a": 9.592, "b": 6.684, "c": 7.551, "beta": 101.26}, "sites": [["Rb", "2a", 0, 0, 0], ["Rb", "2b", 0, 0.3173, 0.5], ["Rb", "4c", 0.1733, 0.8001, 0.6517], ["Na", "4c", 0.1366, 0.4787, 0.9296], ["B", "4c", 0.1893, 0.7254, 0.2311], ["O", "4c", 0.0748, 0.5991, 0.2378], ["O", "4c", 0.2044, 0.9115, 0.3136], ["O", "4c", 0.2094, 0.166, 0.868]], "relaxed_in": "r²SCAN", "starting_structure": "a calculated one from the Open Quantum Materials Database"}, "values": {"refractive_index_at_long_wavelengths": 1.59, "electronic_permittivity": 2.51, "refractive_index_at_589_nm": 1.6, "refractive_index_at_589_nm_by_polarisation": {"at 41° from c": 1.58, "along b": 1.61, "at 30° from a": 1.62}, "birefringence_at_long_wavelengths": 0.038, "birefringence_at_589_nm": 0.042, "abbe_number": 49, "onset_of_direct_absorption_at_1_per_μm_eV": 5.39, "onset_above_band_gap_eV": 1.0, "onset_of_direct_absorption_at_10_per_μm_eV": 6.31, "direct_absorption_at_589_nm_per_μm": 0, "efficiency_of_an_ideal_solar_cell_0.5_μm_thick_by_direct_absorption_percent": 0.0}, "ground_state": {"method": "r²SCAN", "program": "dft", "energy_above_hull_meV_per_atom": 20, "magnetic_order": "none"}, "notes_on_the_results": {"notes": ["Every transition is moved up by 0.98 eV, which makes the least direct gap 4.47 eV, as in HSE06. The band gap in HSE06 is 4.39 eV, and without phonons nothing is absorbed between the two.", "The transition across r²SCAN's least direct gap, at Γ, is weak: its Kane energy 2|p|²/m is 0.01 eV, as a mean over polarisations. That is summed over the 2 transitions within about 0.03 eV of the lowest. The first transition at that point whose mean Kane energy is 1 eV or more lies 0.91 eV higher.", "Direct absorption that is under 1 per μm, but can still matter in a thick piece, begins at the least direct gap of 4.47 eV.", "Some polarisation reaches 1 per μm at 5.35 eV, and at 5.69 eV all of them do, a spread of 0.34 eV. The first polarisation lies at 34° from a and the last at 43° from c, 88° apart.", "Up to 11 eV, the mean ε₂, smoothed by 0.1 eV, has peaks of 2.2 at 8.8 eV and 2.2 at 10.0 eV.", "The onsets share the error of HSE06's gap. In our tests on crystals other than halides to which it gave 4 to 6 eV, HSE06 missed 14 measured band gaps by 0.4 eV on average, nearly always too narrow, and 28 edges of absorption by as much, either way.", "The remaining notes are on the crystal's structure and ground state.", "The crystal's relaxation moved far from the starting structure."]}, "run_times": {"this_property": ["HSE06 single point with band energies (14 atoms, 30 k-points, bands at 4 k-points): 19 s on 16 vCPUs (Intel Xeon).", "r²SCAN single point with independent-particle optics (14 atoms, 75 k-points, 97 bands, k·p interpolation between the k-points): 99 s on 4 vCPUs (Intel Xeon).", "r²SCAN single point with independent-particle optics (14 atoms, 75 k-points, 1 k-point for the optics, 25 empty bands): 39 s on 4 vCPUs (Intel Xeon).", "Together these used 14 vCPU-minutes."]}}